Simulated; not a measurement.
{"subject": "a clean grain boundary", "material": "Al (fcc)", "boundary": "Σ21 (111) twist boundary", "method": "Plane-wave PAW DFT in our DFT code, at 0 K, without vibrations or spin–orbit coupling. The cell is a periodic bicrystal of 91 atoms, with two equivalent boundaries about 15 Å apart. r²SCAN relaxed its atoms (to 0.01 eV/Å, from a shaken start in place of the program's test for saddles) and its third vector, with the other two held at r²SCAN's bulk lattice. The boundary's energy is the bicrystal's excess over the perfect crystal, on the same k-points in the plane. The work of separation is the energy to part one boundary into two faces in the same repeat, so it has no plastic work and no larger reconstruction. The faces are as the cut leaves them, and may keep part of the boundary. r²SCAN relaxed the faces on a coarser mesh, and their energy is on the bicrystal's. The values in PBEsol and RPBE are single points on r²SCAN's structures, scaled evenly to each method's own bulk volume. The bicrystal's mesh has 96 k-points, a Gaussian smearing of 0.15 eV is extrapolated to none, and the smooth cutoff's middle is 450 eV in r²SCAN, 450 eV in PBEsol and 450 eV in RPBE. The search for lower electronic states was on for these energies.", "search": "Potentials only proposed the structures. 1,915 trials, many with annealing, varied the grains' slide and the boundary's number of atoms, in repeats of up to 2 coincidence cells. Most ran on the learned potential NEP89, and the learned potential PET-MAD ranked the best. The first two searches, which were independent, ended on the same energy. r²SCAN relaxed 3 candidates, and this is the lowest that ended soundly, or the simplest within 0.003 J/m² plus 0.7% of it. The cut is the weakest that the potential found among 83 flat and wavy ones.", "lab_check": "This sort missed its lab check, of clean boundaries in metals. The median of three of our higher-energy boundaries stood for a polycrystal. The energies were measured hot, and ours are at 0 K. Works of separation are unchecked.", "our_tests": "These are of samples from all our crystals. Of 62 boundaries searched again, about three times as long and from other seeds, 4 fell by 3 to 5% in energy and no other by over 1%. In 30, grains 1.7 times as thick changed the energy by 1.3% on average (at most 6.5%), and the excess volume by 0.03 Å (10% of its mean). Relaxing 13 again, with no symmetry and the program's own tolerances and test for saddles, left 12 within 0.5%, while one grain of the other transformed. On six, VASP's r²SCAN was within 3% of our DFT code's in the work of separation, and in the energy within 4%, or 0.003 J/m² for a twin of 0.02.", "geometry": {"disorientation_deg": 21.8, "lower_grain's_directions": {"x": "[5-4-1]", "y": "[12-3]"}, "r²SCAN_lattice_constants_A": [3.995, 3.995, 3.995], "in_series": ["twist on (111), at 21.8° (the twist angle)"]}, "boundary_energy_J_m2": {"r²SCAN": 0.324, "PBEsol": 0.255, "RPBE": 0.229}, "work_of_separation_J_m2": {"r²SCAN": 1.52, "PBEsol": 1.67, "RPBE": 1.25}, "agreement": "The methods agree on the sign of the boundary's energy, and span 29% of r²SCAN's value. The methods agree on the sign of the work of separation, and span 28% of r²SCAN's value.", "r²SCAN_plain_faces": {"about": "r²SCAN relaxed the perfect crystal's slab, 14 Å thick or more and in its smallest repeat, at the flat cut on this plane that the potential found weakest. Where the grains' planes differ, it's the mean of their two slabs. The work to those faces is the work of that cleaving less the boundary's energy.", "work_of_cleaving_the_perfect_crystal_J_m2": 1.91, "work_of_separation_to_those_faces_J_m2": 1.58}, "r²SCAN_form": {"about": "A bond joins atoms within 3.41 Å. An atom is disturbed if its nearest shells, of twelve or more atoms, lie, as a root mean square, over a tenth of the shortest bond from their places in either grain. A hole's radius is the distance from its middle to the nearest nucleus. Counts are for one boundary.", "excess_volume_A3_per_A2": 0.17, "repeat_in_coincidence_cells": 1, "repeat's_area_A2": 48.4, "the_boundary's_plane_is": "no mirror or glide plane", "disturbed_atoms_per_nm2": 28.9, "net_bonds_missing_per_nm2": 4.1, "bonds_cut_in_separation_per_nm2": 39.3, "shortest_distances_A": {"bicrystal": {"Al–Al": 2.65}, "bulk": {"Al–Al": 2.82}}, "roomiest_hole's_radius_A": {"bicrystal": 2.01, "bulk": 2.0}}, "r²SCAN_sites": {"about": "The 7 most disturbed of the boundary's unlike sites, and then the bulk's.", "columns": ["element", "height_over_the_boundary_A", "in_each_repeat", "bonds", "shortest_bond_A", "mean_bond_A", "voronoi_volume_A3"], "rows": [["Al", 1.32, 2, 10, 2.65, 2.79, 16.7], ["Al", 1.23, 2, 12, 2.69, 2.87, 16.5], ["Al", 1.2, 2, 12, 2.73, 2.86, 16.4], ["Al", 1.23, 2, 12, 2.68, 2.87, 16.5], ["Al", 1.24, 2, 12, 2.67, 2.87, 16.5], ["Al", 1.21, 2, 12, 2.71, 2.86, 16.4], ["Al", 1.19, 2, 12, 2.71, 2.86, 16.4], ["Al", "bulk", null, 12, 2.82, 2.82, 15.9]]}, "r²SCAN_other_forms": [{"repeat_in_coincidence_cells": 1, "boundary_energy_J_m2": 0.328, "excess_volume_A3_per_A2": 0.17}], "r²SCAN_structure": {"about": "The relaxed bicrystal, in Cartesian Å. One boundary lies at z = 15.16, and the other at about 1.", "cell": [[6.472, 3.737, 0.0], [-6.472, 3.737, 0.0], [-0.599, -0.317, 30.326]], "atoms": ["Al -4.47 2.99 2.34", "Al 2.90 4.02 2.36", "Al 5.66 3.45 2.36", "Al -2.58 5.10 2.38", "Al 0.20 4.50 2.39", "Al 1.05 1.83 2.39", "Al -1.71 2.42 2.48", "Al 0.46 6.14 4.67", "Al -4.16 4.54 4.69", "Al 4.16 2.94 4.70", "Al 1.39 3.47 4.70", "Al -3.25 1.87 4.70", "Al -0.46 1.33 4.71", "Al -1.39 4.01 4.71", "Al -5.70 4.00 7.00", "Al 4.47 4.54 7.00", "Al 2.62 2.40 7.00", "Al -1.08 5.61 7.00", "Al -0.15 2.94 7.00", "Al -2.93 3.47 7.00", "Al 1.69 5.07 7.01", "Al 2.93 4.00 9.31", "Al -1.69 2.40 9.31", "Al -2.62 5.07 9.31", "Al 1.08 1.86 9.31", "Al 0.15 4.54 9.31", "Al -4.47 2.94 9.32", "Al 5.70 3.47 9.32", "Al 1.39 3.46 11.61", "Al 0.46 6.15 11.61", "Al -3.22 1.87 11.62", "Al -1.39 4.00 11.62", "Al -4.16 4.54 11.62", "Al 4.16 2.93 11.63", "Al -0.46 1.33 11.64", "Al 1.71 5.06 13.84", "Al -1.05 5.65 13.93", "Al -0.20 2.97 13.93", "Al 2.58 2.38 13.94", "Al -5.66 4.02 13.95", "Al -2.90 3.45 13.96", "Al 4.47 4.49 13.98", "Al -0.34 7.28 16.36", "Al -4.02 4.12 16.37", "Al -2.15 2.01 16.37", "Al -1.22 4.59 16.39", "Al 3.42 3.08 16.40", "Al 0.68 2.48 16.40", "Al 1.53 5.19 16.49", "Al -0.61 1.44 18.68", "Al -1.53 6.24 18.70", "Al -2.46 3.58 18.70", "Al 2.17 1.97 18.71", "Al -5.23 3.05 18.71", "Al 3.10 4.65 18.72", "Al 0.31 4.10 18.72", "Al 4.64 4.11 21.01", "Al -0.92 3.04 21.01", "Al 0.93 0.91 21.01", "Al -3.69 2.51 21.01", "Al -2.76 5.18 21.01", "Al 0.01 5.71 21.01", "Al 1.86 3.57 21.02", "Al 1.55 5.18 23.32", "Al -1.22 4.64 23.32", "Al -6.77 3.58 23.32", "Al -4.00 4.11 23.32", "Al 3.40 3.04 23.32", "Al -2.15 1.98 23.32", "Al 0.62 2.51 23.32", "Al -2.46 3.58 25.63", "Al -1.53 6.25 25.63", "Al 3.09 4.65 25.63", "Al 2.16 1.98 25.63", "Al -0.61 1.44 25.63", "Al -5.23 3.05 25.63", "Al 0.32 4.12 25.63", "Al -0.91 3.05 27.92", "Al -3.70 2.51 27.93", "Al 4.64 4.11 27.93", "Al -2.77 5.19 27.93", "Al 1.86 3.58 27.94", "Al 0.94 0.91 27.94", "Al 0.01 5.72 27.96", "Al -2.13 1.97 30.16", "Al -1.28 4.68 30.24", "Al -4.02 4.07 30.25", "Al 0.62 2.57 30.25", "Al 1.55 5.14 30.27", "Al 3.43 3.04 30.28", "Al -6.73 3.61 30.29"]}, "run_times": ["search for the boundary's low forms, on the learned potential NEP89 (in LAMMPS) and the learned potential PET-MAD, 2 runs: 487 to 615 s each on 16 vCPUs (Intel Xeon).", "r²SCAN relaxation of the bulk, in our DFT code (1 atoms): 8 s on 16 vCPUs (AMD EPYC).", "r²SCAN relaxation of one form of the boundary, with single points of it and of the perfect crystal, in our DFT code, 3 runs (91 atoms): 202 to 5,274 s each on 16 vCPUs (AMD EPYC, Intel Xeon).", "r²SCAN single points of the bicrystal and the perfect crystal, in our DFT code, 2 runs (91 atoms): 518 to 565 s each on 16 vCPUs (Intel Xeon, Intel Xeon 6975P-C).", "search for the weakest cut, on the learned potential PET-MAD (91 atoms): 98 s on 16 vCPUs (AMD EPYC).", "r²SCAN relaxation and single point of the cleaved cell, in our DFT code (91 atoms): 270 s on 32 vCPUs (AMD EPYC 9755).", "PBEsol relaxation of the bulk, in our DFT code (1 atoms): 8 s on 16 vCPUs (AMD EPYC).", "PBEsol single points of the bicrystal and the perfect crystal, in our DFT code (91 atoms): 192 s on 16 vCPUs (AMD EPYC).", "PBEsol single point of the cleaved cell, in our DFT code (91 atoms): 68 s on 32 vCPUs (AMD EPYC).", "RPBE relaxation of the bulk, in our DFT code (1 atoms): 9 s on 16 vCPUs (AMD EPYC).", "RPBE single points of the bicrystal and the perfect crystal, in our DFT code (91 atoms): 595 s on 16 vCPUs (Intel Xeon).", "RPBE single point of the cleaved cell, in our DFT code (91 atoms): 71 s on 32 vCPUs (AMD EPYC).", "search for the perfect crystal's weakest flat cut, on the learned potential PET-MAD (7 atoms): 27 s on 8 vCPUs (AMD EPYC).", "r²SCAN relaxation and single point of the cleaved cell, in our DFT code (7 atoms): 27 s on 8 vCPUs (Intel Xeon)."]}